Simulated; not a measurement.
{"formula": "NaH2PO4", "space_group": "P2_1/c", "property": "orbital make-up of the electronic states", "method": {"name": "r²SCAN, with Löwdin's projections of the states", "program": "our DFT code", "known_error": "In our tests on 61 crystals, our DFT code and VASP agreed within 0.05 eV on a centre and 1 point on a share nine times in ten, but another choice of orbitals often changes a share by 10 to 60% of itself, and typically moves a centre by 0.1 eV, or by 0.3 for an early metal's d and 0.7 for a metal's p."}, "notes": ["Our DFT code projects the states on free atoms' orbitals, made orthogonal by Löwdin's method, and our own script averages over energy, so counts and shares are approximate.", "A shell's centre is the mean energy of the middle 80% of its filled states, over all its element's atoms, and its marks are the means around their 10% and 90% points. Its count includes its share of the bonds, so a formally empty shell has one too.", "What a shell has below the lowest energy that is counted, as in the 2s bands of N, O and F, is left out, so its count can be short.", "Energies are from the valence-band top, and states are counted down to −12 eV. A shell may have gaps between its marks, so its centre is a mean and needn't be a level. Weight in a distant band can pull a mark far out, and the centre too.", "The shares of the highest filled and the lowest empty state are means over any states that are degenerate with them. Those within 0.3 eV can differ, since a flatter band nearby can outweigh that state.", "The remaining notes are on the crystal's structure and ground state.", "The gap in r²SCAN is typically 20 to 30% too narrow, by our tests."], "caution": "Some of these results are doubtful; see the notes after them.", "structure": {"cell": {"a": 6.811, "b": 13.407, "c": 7.286, "beta": 92.84}, "sites": [["Na", "4e", 0.1408, 0.0983, 0.5029], ["Na", "4e", 0.3534, 0.6023, 0.2659], ["H", "4e", 0.0025, 0.5316, 0.3435], ["H", "4e", 0.0525, 0.7264, 0.6504], ["H", "4e", 0.4478, 0.2335, 0.5227], ["H", "4e", 0.4864, 0.5939, 0.6172], ["P", "4e", 0.1759, 0.1298, 0.9859], ["P", "4e", 0.329, 0.6314, 0.8557], ["O", "4e", 0.0741, 0.0971, 0.1651], ["O", "4e", 0.0792, 0.2313, 0.9224], ["O", "4e", 0.1478, 0.0515, 0.8373], ["O", "4e", 0.1987, 0.5723, 0.9754], ["O", "4e", 0.2488, 0.725, 0.7653], ["O", "4e", 0.3906, 0.1542, 0.0325], ["O", "4e", 0.406, 0.5568, 0.7057], ["O", "4e", 0.4776, 0.1596, 0.5213]], "relaxed_in": "r²SCAN", "starting_structure": "a measured one from the Crystallography Open Database"}, "values": {"filled_shells": {"H 1s": {"electrons_per_atom": 0.4, "centre_eV": -7.29, "lower_mark_eV": -9.1, "upper_mark_eV": -3.8}, "P 3p": {"electrons_per_atom": 1.1, "centre_eV": -4.98, "lower_mark_eV": -7.7, "upper_mark_eV": -2.2}, "O 2p": {"electrons_per_atom": 5.0, "centre_eV": -2.67, "lower_mark_eV": -7.0, "upper_mark_eV": -0.4}}, "shares_within_0.3_eV_of_the_valence_band_top_percent": {"O 2p": 98, "P 3p": 1, "the rest": 1}, "shares_within_0.3_eV_of_the_conduction_band_bottom_percent": {"H 1s": 10, "O 2p": 2, "the rest": 87}, "shares_of_the_highest_filled_state_percent": {"O 2p": 98, "the rest": 1}, "shares_of_the_lowest_empty_state_percent": {"H 1s": 10, "O 2p": 1, "the rest": 89}}, "ground_state": {"method": "r²SCAN", "program": "our DFT code", "energy_above_hull_meV_per_atom": 0, "magnetic_order": "none"}, "notes_on_the_results": {"notes": ["The rest of the states lies in shells that aren't named, such as most elements' outer s, or in no orbital, as between the atoms. At the conduction-band bottom it is so large that the named shells are a poor description. Most metals' empty p shells aren't projected on, so their neighbours' counts and shares take in part of that weight.", "The remaining notes are on the crystal's structure and ground state.", "Learned potentials relaxed some other structures of this formula and put them higher, and DFT didn't calculate them, so one may still be lower."]}, "run_times": {"this_property": ["Our DFT code, r²SCAN single point with density of states (64 atoms, 48 k-points, 320-point k-mesh for the density of states): 2.3 min on 16 vCPUs (AMD EPYC)."]}}